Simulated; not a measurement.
{"formula": "CsAgHfTe3", "space_group": "P2_1/m", "property": "point defect", "of": {"defect": "Nb on Hf's site"}, "method": {"name": "HSE06 supercell at one k-point, with the atoms held where r²SCAN+rVV10 left them after a search in PBEsol, and corrected for its size", "program": "VASP 6.6.1, with our DFT code for the band gap and the permittivities, our DFT code for the step to the valence-band top, and pydefect 0.10.1 for the correction", "known_error": "Twenty donors' levels were 0.13 eV from measured ones on average, but the eight deeper than 0.1 eV were 0.3 off and the worst 1.2. Any check of this hybrid's levels against measurement, here or in the notes, used r²SCAN's step from the supercell's highest filled level to the valence-band top. None was repeated with the hybrid's own step, which is used here. That step is calculated in our DFT code, and is taken to be the same in VASP."}, "notes": ["Where Nb has a partly filled d or f shell, its levels are less sure, since its structures and spins come from semilocal functionals, and a hybrid too can misplace such a shell.", "Each charge's spin was chosen at a k-point that splits degenerate levels, and in PBEsol unless another came close there, so a higher one may be the true one. Only the nearest neighbours are listed, so longer bonds may be left out.", "The remaining notes are on the crystal's structure and ground state.", "r²SCAN+rVV10 puts Cu's and Ag's filled d levels too high, so such a compound's gap is typically 0.6 to 1.1 eV too narrow, and can close.", "With spin–orbit coupling a gap in r²SCAN+rVV10 is usually too narrow, so it needn't be nearer the real one than the gap without."], "caution": "Some of these results are doubtful; see the notes after them.", "structure": {"cell": {"a": 9.495, "b": 4.231, "c": 10.968, "beta": 113.51}, "sites": [["Cs", "2e", 0.2496, 0.25, 0.2774], ["Ag", "2e", 0.0723, 0.25, 0.6004], ["Hf", "2e", 0.6935, 0.25, 0.1632], ["Te", "2e", 0.1119, 0.25, 0.8663], ["Te", "2e", 0.5338, 0.25, 0.8705], ["Te", "2e", 0.7472, 0.25, 0.4348]], "relaxed_in": "r²SCAN+rVV10", "starting_structure": "a calculated one, made by putting other elements into a structure from the Materials Project or the Crystallography Open Database and relaxing it with the learned potential PET-OMat"}, "values": {"host_band_gap_eV": 0.77, "stable_charges": [0, -1], "transition_levels": [{"charges": "0/-1", "above_valence_band_eV": 0.63, "below_conduction_band_eV": 0.14}]}, "ground_state": {"method": "r²SCAN+rVV10", "program": "our DFT code", "energy_above_hull_meV_per_atom": 0, "magnetic_order": "none"}, "notes_on_the_results": {"notes": ["Charges from +1 to −3 were calculated, in a supercell of 48 atoms whose images lie 11.3 Å apart. There, at one mean-value k-point, away from Γ, VASP relaxed 21 defect structures with PBEsol, and then, with r²SCAN+rVV10, the best at each charge that the defect held. A relaxation stops, often at its first step in the second functional, once it is predicted to gain under 4 meV more in the first or 8 meV in the second, and that gain is counted. One that runs out of steps may have up to 50 meV left. The size correction (after Kumagai and Oba) uses a static permittivity of 8 to 24 by axis, from our DFT code's perturbation theory with r²SCAN. That functional gives this crystal a direct gap of only 0.49 eV, so the permittivity is a rough one, from a coarse k-mesh that avoids the points of high symmetry.", "VASP then ran HSE06 on five of the defect's structures and on the perfect cell, with the atoms held. Those are the states that were stable in r²SCAN or might become so, with any other spin that lay lowest in PBEsol but that neither of the two could hold, and the hybrid hasn't tested any other charge. The valence-band top is the perfect cell's highest level, moved by HSE06's own step from its k-point to the true top, and the gap of 0.8 eV is HSE06's by our DFT code. These values leave out spin–orbit coupling, which narrows the ground state's gap by 0.13 eV. The step from the perfect cell's highest filled level to the valence-band top is 0.44 eV, by two HSE06 runs in our DFT code on r²SCAN+rVV10's structures: the perfect supercell at its one k-point, and the crystal's own cell on a k-mesh. Having only one k-point shifts that level, usually downwards through the exact exchange, and counting the step from it cancels that error.", "As the Fermi level rises through the gap, the defect's charge goes from 0 to −1. (0/−1) lies 0.63 eV above the valence-band top and 0.14 eV below the conduction-band bottom. No positive state was found to be stable in the gap (though the crossing (+1/0) lies only 0.18 eV inside the valence band).", "Counting from the valence-band top, the study from r²SCAN+rVV10's energies, in the same gap, has (0/−1) at 0.67 eV.", "At a charge of 0, with one unpaired electron and 82% of the atoms' spin on one Nb, it has 6 Te at 2.72 to 2.96 Å and 2 Ag at 3.29 Å, where Hf had 6 Te at 2.81 to 2.95 Å and 2 Ag at 3.40 Å. At a charge of −1, with two unpaired electrons and 88% of the atoms' spin on one Nb, it has 6 Te at 2.84 to 3.01 Å and 2 Ag at 3.29 to 3.52 Å, where Hf had 6 Te at 2.81 to 2.95 Å and 2 Ag at 3.40 Å."]}, "run_times": {"this_property": ["Our DFT code, r²SCAN single point (12 atoms, 24 k-points): 13 s on 4 vCPUs (Intel Xeon).", "Our DFT code, r²SCAN single point (12 atoms, 120 k-points): 12 s on 16 vCPUs (Intel Xeon).", "Our DFT code, r²SCAN single point with band energies (12 atoms, 60 k-points, bands at 118 k-points): 37 s on 16 vCPUs (Intel Xeon).", "Our DFT code, r²SCAN single point with band energies, 2 runs (12 atoms): 26 s (48 k-points, bands at 4 k-points) and 41 s (60 k-points, bands at 21 k-points) on 4 vCPUs (Intel Xeon).", "Our DFT code, HSE06 single point, 2 runs (12 atoms, 48 k-points): 2.1 to 2.3 min each on 32 vCPUs (Intel Xeon).", "Our DFT code, r²SCAN DFPT permittivity and Born charges with their ground state (12 atoms, 30 k-points): 3.0 min on 16 vCPUs (AMD EPYC).", "Our DFT code, r²SCAN DFPT Γ-point phonons with their ground state (12 atoms, 30 k-points): 29 min on 16 vCPUs (Intel Xeon).", "pydefect, finite-size charge corrections, 32 runs: 2 to 6 s each on 4 vCPUs, summing to 83 s.", "Our DFT code, HSE06 single point of the perfect supercell for the step to the valence-band top (48 atoms, 1 k-point): 35 s on 16 vCPUs (Intel Xeon).", "Our DFT code, HSE06 single point with band edges for the step to the valence-band top (12 atoms, 54 k-points): 38 s on 16 vCPUs (Intel Xeon).", "Its runs, timed or not, include those on the perfect crystal, and the semilocal search for the defect's structures."]}}